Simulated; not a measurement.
{"material": "Ta₅B₆ on 3C-SiC(110)", "family": "contacts to silicon carbide", "design": {"semiconductor": "3C-SiC", "face": "(110)", "contact": "Ta5B6"}, "name": "Ta₅B₆ on 3C-SiC(110)", "semiconductor": "3C-SiC", "semiconductor_face": "(110)", "contact": "Ta5B6", "contact_structure": "relaxed from COD 1511648", "contact_space_group": "Cmmm", "spin": "none, so any magnetic order is left out", "terminating_element": null, "segregated_element": null, "method": "Periodic cells of alternating semiconductor and contact, each with two interfaces and its own orientation of the contact, which takes the strain. The learned potential PET-MAD chose each cell's endings and arrangement. Our DFT code then relaxed all but the semiconductor's middle in r²SCAN (PAW, 480 eV). A barrier joins r²SCAN's Fermi level to the bulk's HSE06 band edges through the electrostatic potential in that middle, with spin–orbit coupling in the valence edge. It and the interface energy are means of the cell's two interfaces. The interface energy is against the bulk semiconductor and the strained contact, whose strain energy is the learned potential's, at the chemical potentials given, which are in the middle of any range that is left free, and against the pure element for any added atoms. That with no reservoir has each cell at the potentials that favour it least, of those that the two crystals allow. A relaxation has settled once its forces are under 0.12 eV/Å and the next step promises under 0.03 eV, or once they are under 0.35 eV/Å and two steps have gained under 0.03 eV.", "check_against_measurements": {"summary": "This method failed its comparison with measurements on such contacts. Against 8 published barriers of cleanly laid or reacted contacts on bare 6H-SiC, it was 0.39 eV off (root mean square), and 0.18 eV too high on average. Seven more, on oxygen-covered 3C-SiC, were 0.71 eV too low. Over all 15, the difference between two contacts was 0.51 eV off, which is worse than the 0.41 eV of predicting none, and had the right sign in only 12 of 23 pairs that differ by 0.2 eV or more. Most compounds, and interface energies, are unchecked. The calculated gaps are 0.11 to 0.14 eV under the measured ones in Hara's thesis (Kyoto University). So these values are this method's, and aren't known to be a real contact's.", "properties": {}}, "notes": ["with one cell, the barrier is that of the arrangement found, and another search could give a different one", "every interface is clean and at 0 K; the search lets the outer 3 to 4 Å of each crystal mix, which for a reactive metal can take up most or all of the contact, as that may be only 11 Å thick", "the search is short and can miss the lowest arrangement, and the barriers have no image lowering or band bending", "the k-mesh is shifted to leave out the zone's centre, so states at a band's very edge aren't sampled; a negative barrier means that the Fermi level lies in the band, and its size is rough", "VASP supplied the band edges' small steps from the k-mesh to the true extrema, and the spin–orbit shift"], "electron_barrier_eV": 0.53, "hole_barrier_eV": 1.69, "hse06_band_gap_eV": 2.22, "interface_energy_J_per_m2": 3.19, "interface_energy_with_no_reservoir_J_per_m2": 3.82, "values_are": "means over the cells", "cells_without_a_result": 0, "barrier_standard_error_eV": 0.27, "barrier_standard_error_is": "from the 0.27 eV by which such a contact's cells usually scatter", "chemical_potentials_against_the_elements_eV": {"Si": -0.36, "C": -0.36, "Ta": -0.93, "B": -0.78}, "cells": [{"contact_face": "(010)", "contact_strains_percent": [6.5, 1.5], "area_angstrom2": 67.0, "formula": "C64B38Si65Ta37", "electron_barrier_eV": 0.53, "hole_barrier_eV": 1.69, "interface_energy_J_per_m2": 3.19, "rough_electron_barriers_at_the_semiconductors_upper_and_lower_faces_from_the_field_in_its_middle_eV": [0.46, 0.6], "k_mesh": [4, 4, 1], "largest_force_eV_per_angstrom": 0.059, "relaxation_settled": true, "thickest_mixed_layer_angstrom": 0.3, "contact_atoms": 75, "contact_atoms_over_3.6_angstrom_from_the_semiconductors": 48, "structure_from_the_learned_potential": {"lattice_angstrom": [[-6.157, 4.354, 0.0], [-3.079, -8.707, 0.0], [1.38, -1.649, 33.781]], "species": ["Ta", "Ta", "Ta", "Ta", "Ta", "Ta", "B", "B", "B", "B", "B", "B", "B", "B", "B", "B", "B", "B", "Ta", "Ta", "Ta", "Ta", "Ta", "Ta", "B", "B", "C", "C", "Si", "Si", "C", "C", "C", "Si", "Si", "Si", "Si", "Si", "Si", "C", "Si", "C", "Si", "C", "C", "C", "C", "C", "C", "C", "C", "Si", "Si", "Si", "Si", "Si", "Si", "C", "Si", "C", "Si", "C", "Si", "C", "Si", "C", "Si", "C", "Si", "C", "Si", "C", "Si", "C", "Si", "C", "Si", "C", "Si", "C", "Si", "C", "Si", "C", "Si", "C", "Si", "C", "Si", "C", "Si", "C", "Si", "C", "Si", "C", "Si", "C", "Si", "C", "Si", "C", "Si", "C", "Si", "C", "Si", "C", "Si", "C", "Si", "C", "Si", "C", "Si", "C", "Si", "C", "Si", "C", "Si", "C", "Si", "C", "Si", "C", "Si", "C", "Si", "C", "Si", "C", "Si", "C", "Si", "C", "Si", "Si", "C", "Si", "C", "C", "C", "C", "Si", "Si", "C", "C", "Si", "Si", "Si", "Si", "C", "C", "Ta", "Si", "Ta", "Ta", "Ta", "Ta", "Ta", "Ta", "B", "B", "B", "B", "B", "B", "B", "B", "B", "B", "B", "B", "Ta", "Ta", "Ta", "Ta", "Ta", "Ta", "Ta", "Ta", "Ta", "Ta", "Ta", "Ta", "B", "B", "B", "B", "B", "B", "B", "B", "B", "B", "B", "B", "Ta", "Ta", "Ta", "Ta", "Ta", "Ta"], "cartesian_positions_angstrom": [[-2.307, -6.225, -14.646], [-2.335, 1.042, -14.629], [-0.742, -1.863, -14.626], [-3.87, -3.29, -14.62], [-6.924, -4.76, -14.613], [-5.396, -0.421, -14.581], [-4.668, -5.479, -13.96], [-1.512, -4.051, -13.957], [-3.079, -8.394, -13.949], [-4.594, 1.768, -13.914], [-3.074, -1.142, -13.88], [-6.154, -2.579, -13.821], [-3.893, -6.93, -12.972], [-2.277, -2.609, -12.934], [-3.836, 0.284, -12.926], [-5.36, 3.224, -12.926], [-5.403, -4.042, -12.908], [-6.958, -1.144, -12.868], [-3.082, -4.798, -12.292], [-6.15, 1.087, -12.127], [-1.515, -0.346, -12.122], [-7.799, -3.301, -12.118], [-6.208, -6.251, -12.052], [-4.494, -1.918, -11.99], [-3.969, -6.678, -11.264], [-2.03, -2.445, -11.247], [-4.637, -7.547, -10.104], [-4.624, 1.224, -10.102], [-3.2, -0.012, -10.079], [-6.122, -4.339, -10.06], [-1.53, -3.333, -10.044], [-4.611, -3.221, -10.023], [-7.683, -3.282, -9.976], [-3.076, -8.686, -9.976], [-6.018, -0.047, -9.938], [-3.146, -4.356, -9.833], [-4.614, 2.211, -8.519], [-4.598, -2.191, -8.489], [-1.534, -2.178, -8.488], [-3.068, -1.072, -8.498], [-7.696, -2.206, -8.483], [-6.169, 3.261, -8.476], [-4.65, -6.545, -8.46], [-6.15, -5.437, -8.472], [-6.149, -1.115, -8.446], [-3.092, -5.498, -8.403], [-4.618, 1.101, -6.962], [-1.544, -3.266, -6.944], [-1.546, 1.077, -6.934], [-4.609, -3.263, -6.928], [-7.692, -3.271, -6.926], [-3.084, -0.0, -6.938], [-6.149, -4.351, -6.93], [-3.078, -8.706, -6.924], [-6.153, 0.01, -6.921], [-3.082, -4.363, -6.896], [-4.617, -2.176, -5.388], [-6.156, -5.444, -5.392], [-4.616, 2.176, -5.398], [-6.156, -1.085, -5.392], [-1.542, -2.176, -5.391], [-3.077, -5.45, -5.374], [-4.62, -6.533, -5.386], [-3.081, -1.086, -5.396], [-7.693, -2.18, -5.385], [-6.158, 3.263, -5.394], [-3.079, 0.0, -3.848], [-4.618, -3.265, -3.848], [-6.157, -4.354, -3.848], [-4.618, 1.088, -3.848], [0.0, 0.0, -3.848], [-1.539, -3.265, -3.848], [-3.079, -4.354, -3.848], [-1.539, 1.088, -3.848], [-6.157, 0.0, -3.848], [-7.696, -3.265, -3.848], [-4.618, -6.531, -2.309], [-3.079, -1.088, -2.309], [-4.618, -2.177, -2.309], [-6.157, -5.442, -2.309], [-7.696, -2.177, -2.309], [-6.157, 3.265, -2.309], [-1.539, -2.177, -2.309], [-3.079, -5.442, -2.309], [-4.618, 2.177, -2.309], [-6.157, -1.088, -2.309], [-3.079, -4.354, -0.77], [-1.539, 1.088, -0.77], [-3.079, 0.0, -0.77], [-4.618, -3.265, -0.77], [-6.157, 0.0, -0.77], [-7.696, -3.265, -0.77], [0.0, 0.0, -0.77], [-1.539, -3.265, -0.77], [-6.157, -4.354, -0.77], [-4.618, 1.088, -0.77], [-1.539, -2.177, 0.77], [-3.079, -5.442, 0.77], [-4.618, -6.531, 0.77], [-3.079, -1.088, 0.77], [-4.618, 2.177, 0.77], [-6.157, -1.088, 0.77], [-7.696, -2.177, 0.77], [-6.157, 3.265, 0.77], [-4.618, -2.177, 0.77], [-6.157, -5.442, 0.77], [0.0, 0.0, 2.309], [-1.539, -3.265, 2.309], [-3.079, -4.354, 2.309], [-1.539, 1.088, 2.309], [-6.157, -4.354, 2.309], [-4.618, 1.088, 2.309], [-6.157, 0.0, 2.309], [-7.696, -3.265, 2.309], [-3.079, 0.0, 2.309], [-4.618, -3.265, 2.309], [-7.696, -2.177, 3.848], [-6.157, 3.265, 3.848], [-1.539, -2.177, 3.848], [-3.079, -5.442, 3.848], [-4.618, -2.177, 3.848], [-6.157, -5.442, 3.848], [-4.618, 2.177, 3.848], [-6.157, -1.088, 3.848], [-4.618, -6.531, 3.848], [-3.079, -1.088, 3.848], [-6.154, 0.013, 5.402], [-7.703, -3.289, 5.371], [0.004, -0.018, 5.388], [-1.542, -3.258, 5.426], [-3.075, 0.019, 5.38], [-4.621, -3.286, 5.357], [-6.157, -4.376, 5.386], [-4.62, 1.1, 5.423], [-3.09, -4.357, 5.389], [-1.527, 1.077, 5.405], [-4.586, -2.145, 6.826], [-7.722, -2.157, 6.85], [-6.168, -1.104, 6.847], [-1.529, -2.121, 6.942], [-3.068, -1.066, 6.9], [-6.148, -5.494, 6.913], [-3.133, -5.456, 6.922], [-6.109, 3.283, 6.97], [-4.64, -6.608, 6.999], [-4.609, 2.136, 7.033], [-4.66, -3.112, 8.399], [-7.554, -3.186, 8.415], [-6.063, -4.402, 8.432], [-9.135, -4.208, 8.437], [-3.389, -4.471, 8.519], [-3.122, -0.097, 8.547], [-1.587, 1.033, 8.624], [-4.475, 1.182, 8.658], [-6.226, -1.403, 8.937], [-1.503, -2.927, 9.236], [-5.51, -6.39, 10.422], [-5.456, 0.879, 10.515], [-3.974, -2.112, 10.516], [-1.043, -0.521, 10.579], [-7.255, -3.544, 10.624], [-2.406, -4.976, 10.728], [-6.283, -1.373, 11.32], [-3.244, 0.122, 11.384], [-3.26, -7.118, 11.402], [-4.769, -4.253, 11.408], [-1.688, -2.777, 11.414], [-4.795, 3.022, 11.423], [-3.987, 1.581, 12.344], [-5.542, -2.809, 12.355], [-2.478, -1.344, 12.366], [-4.034, -5.695, 12.38], [-7.055, 0.132, 12.408], [-8.676, -4.24, 12.411], [-4.771, -0.616, 13.054], [-1.722, 0.852, 13.076], [-6.31, -4.978, 13.086], [-6.316, 2.297, 13.087], [-3.241, -3.509, 13.095], [-7.831, -2.072, 13.104], [-2.469, -1.332, 14.894], [-4.011, -5.686, 14.9], [-7.085, 0.116, 14.898], [-4.013, 1.565, 14.892], [-8.633, -4.237, 14.896], [-5.544, -2.789, 14.895], [-4.776, -0.612, 15.583], [-6.318, -4.963, 15.588], [-3.237, -3.512, 15.598], [-6.319, 2.29, 15.588], [-1.704, 0.841, 15.588], [-7.856, -2.06, 15.593], [-4.007, -2.06, 16.663], [-5.552, -6.415, 16.655], [-2.469, -4.962, 16.657], [-5.545, 0.839, 16.655], [-0.935, -0.61, 16.654], [-7.089, -3.511, 16.646], [-3.239, 0.113, 17.352], [-4.779, -4.236, 17.352], [-1.696, -2.786, 17.356], [-4.782, 3.017, 17.342], [-3.244, -7.136, 17.343], [-6.312, -1.335, 17.348]]}, "structure_relaxed_in_r2scan": {"lattice_angstrom": [[-6.157, 4.354, 0.0], [-3.079, -8.707, 0.0], [1.377, -1.659, 33.799]], "species": ["Ta", "Ta", "Ta", "Ta", "Ta", "Ta", "B", "B", "B", "B", "B", "B", "B", "B", "B", "B", "B", "B", "Ta", "Ta", "Ta", "Ta", "Ta", "Ta", "B", "B", "C", "C", "Si", "Si", "C", "C", "C", "Si", "Si", "Si", "Si", "Si", "Si", "C", "Si", "C", "Si", "C", "C", "C", "C", "C", "C", "C", "C", "Si", "Si", "Si", "Si", "Si", "Si", "C", "Si", "C", "Si", "C", "Si", "C", "Si", "C", "Si", "C", "Si", "C", "Si", "C", "Si", "C", "Si", "C", "Si", "C", "Si", "C", "Si", "C", "Si", "C", "Si", "C", "Si", "C", "Si", "C", "Si", "C", "Si", "C", "Si", "C", "Si", "C", "Si", "C", "Si", "C", "Si", "C", "Si", "C", "Si", "C", "Si", "C", "Si", "C", "Si", "C", "Si", "C", "Si", "C", "Si", "C", "Si", "C", "Si", "C", "Si", "C", "Si", "C", "Si", "C", "Si", "C", "Si", "C", "Si", "C", "Si", "Si", "C", "Si", "C", "C", "C", "C", "Si", "Si", "C", "C", "Si", "Si", "Si", "Si", "C", "C", "Ta", "Si", "Ta", "Ta", "Ta", "Ta", "Ta", "Ta", "B", "B", "B", "B", "B", "B", "B", "B", "B", "B", "B", "B", "Ta", "Ta", "Ta", "Ta", "Ta", "Ta", "Ta", "Ta", "Ta", "Ta", "Ta", "Ta", "B", "B", "B", "B", "B", "B", "B", "B", "B", "B", "B", "B", "Ta", "Ta", "Ta", "Ta", "Ta", "Ta"], "cartesian_positions_angstrom": [[-2.3, -6.206, -14.659], [-2.325, 1.06, -14.635], [-0.713, -1.846, -14.634], [-3.879, -3.276, -14.627], [-6.918, -4.732, -14.598], [-5.348, -0.407, -14.567], [-4.64, -5.463, -13.981], [-1.499, -4.033, -13.982], [-3.079, -8.379, -13.957], [-4.578, 1.786, -13.869], [-3.042, -1.125, -13.884], [-6.136, -2.569, -13.788], [-3.88, -6.917, -13.0], [-2.258, -2.573, -12.961], [-3.804, 0.307, -12.919], [-5.373, 3.261, -12.939], [-5.354, -4.059, -12.922], [-6.974, -1.104, -12.913], [-3.054, -4.8, -12.312], [-6.201, 1.119, -12.124], [-1.502, -0.321, -12.115], [-7.849, -3.266, -12.088], [-6.108, -6.215, -12.07], [-4.416, -1.884, -11.986], [-3.92, -6.702, -11.278], [-2.09, -2.496, -11.27], [-4.621, -7.576, -10.096], [-4.604, 1.223, -10.072], [-3.195, 0.009, -10.054], [-6.123, -4.337, -10.04], [-1.546, -3.349, -10.054], [-4.637, -3.199, -9.992], [-7.685, -3.303, -9.957], [-3.082, -8.683, -9.941], [-5.981, -0.08, -9.973], [-3.176, -4.351, -9.871], [-4.606, 2.208, -8.507], [-4.613, -2.18, -8.47], [-1.537, -2.196, -8.496], [-3.068, -1.073, -8.491], [-7.703, -2.194, -8.482], [-6.171, 3.247, -8.471], [-4.65, -6.539, -8.453], [-6.146, -5.439, -8.453], [-6.159, -1.099, -8.444], [-3.102, -5.491, -8.418], [-4.62, 1.095, -6.952], [-1.552, -3.27, -6.942], [-1.547, 1.074, -6.932], [-4.612, -3.259, -6.915], [-7.696, -3.268, -6.928], [-3.084, -0.003, -6.935], [-6.151, -4.347, -6.927], [-3.081, -8.707, -6.927], [-6.161, 0.013, -6.925], [-3.09, -4.363, -6.906], [-4.619, -2.174, -5.385], [-6.157, -5.442, -5.387], [-4.616, 2.175, -5.398], [-6.16, -1.084, -5.389], [-1.545, -2.176, -5.394], [-3.08, -5.448, -5.376], [-4.622, -6.531, -5.388], [-3.082, -1.086, -5.39], [-7.697, -2.179, -5.388], [-6.159, 3.261, -5.392], [-3.079, 0.0, -3.848], [-4.618, -3.265, -3.848], [-6.157, -4.354, -3.848], [-4.618, 1.088, -3.848], [0.0, 0.0, -3.848], [-1.539, -3.265, -3.848], [-3.079, -4.354, -3.848], [-1.539, 1.088, -3.848], [-6.157, 0.0, -3.848], [-7.696, -3.265, -3.848], [-4.618, -6.531, -2.309], [-3.079, -1.088, -2.309], [-4.618, -2.177, -2.309], [-6.157, -5.442, -2.309], [-7.696, -2.177, -2.309], [-6.157, 3.265, -2.309], [-1.539, -2.177, -2.309], [-3.079, -5.442, -2.309], [-4.618, 2.177, -2.309], [-6.157, -1.088, -2.309], [-3.079, -4.354, -0.77], [-1.539, 1.088, -0.77], [-3.079, 0.0, -0.77], [-4.618, -3.265, -0.77], [-6.157, 0.0, -0.77], [-7.696, -3.265, -0.77], [0.0, 0.0, -0.77], [-1.539, -3.265, -0.77], [-6.157, -4.354, -0.77], [-4.618, 1.088, -0.77], [-1.539, -2.177, 0.77], [-3.079, -5.442, 0.77], [-4.618, -6.531, 0.77], [-3.079, -1.088, 0.77], [-4.618, 2.177, 0.77], [-6.157, -1.088, 0.77], [-7.696, -2.177, 0.77], [-6.157, 3.265, 0.77], [-4.618, -2.177, 0.77], [-6.157, -5.442, 0.77], [0.0, 0.0, 2.309], [-1.539, -3.265, 2.309], [-3.079, -4.354, 2.309], [-1.539, 1.088, 2.309], [-6.157, -4.354, 2.309], [-4.618, 1.088, 2.309], [-6.157, 0.0, 2.309], [-7.696, -3.265, 2.309], [-3.079, 0.0, 2.309], [-4.618, -3.265, 2.309], [-7.696, -2.177, 3.848], [-6.157, 3.265, 3.848], [-1.539, -2.177, 3.848], [-3.079, -5.442, 3.848], [-4.618, -2.177, 3.848], [-6.157, -5.442, 3.848], [-4.618, 2.177, 3.848], [-6.157, -1.088, 3.848], [-4.618, -6.531, 3.848], [-3.079, -1.088, 3.848], [-6.158, 0.019, 5.391], [-7.705, -3.289, 5.371], [0.002, -0.015, 5.389], [-1.546, -3.257, 5.418], [-3.08, 0.02, 5.385], [-4.622, -3.292, 5.357], [-6.16, -4.381, 5.389], [-4.623, 1.103, 5.415], [-3.089, -4.361, 5.391], [-1.53, 1.076, 5.408], [-4.59, -2.142, 6.817], [-7.712, -2.154, 6.846], [-6.166, -1.106, 6.819], [-1.538, -2.12, 6.941], [-3.079, -1.066, 6.903], [-6.15, -5.501, 6.918], [-3.126, -5.455, 6.933], [-6.119, 3.299, 6.969], [-4.64, -6.611, 7.005], [-4.626, 2.137, 7.027], [-4.665, -3.094, 8.402], [-7.536, -3.202, 8.412], [-6.047, -4.411, 8.439], [-9.122, -4.206, 8.449], [-3.391, -4.462, 8.525], [-3.133, -0.102, 8.548], [-1.597, 1.032, 8.662], [-4.529, 1.127, 8.629], [-6.209, -1.397, 8.925], [-1.539, -2.872, 9.236], [-5.503, -6.348, 10.446], [-5.458, 0.879, 10.506], [-3.952, -2.073, 10.531], [-1.044, -0.512, 10.576], [-7.253, -3.517, 10.629], [-2.362, -4.948, 10.716], [-6.269, -1.348, 11.341], [-3.228, 0.139, 11.405], [-3.226, -7.091, 11.418], [-4.77, -4.247, 11.419], [-1.672, -2.772, 11.444], [-4.78, 3.04, 11.434], [-3.977, 1.589, 12.342], [-5.536, -2.798, 12.354], [-2.451, -1.341, 12.382], [-4.011, -5.682, 12.372], [-7.035, 0.131, 12.415], [-8.645, -4.23, 12.412], [-4.728, -0.606, 13.069], [-1.698, 0.861, 13.08], [-6.298, -4.964, 13.094], [-6.29, 2.309, 13.094], [-3.248, -3.506, 13.092], [-7.833, -2.06, 13.128], [-2.463, -1.324, 14.911], [-3.992, -5.674, 14.912], [-7.073, 0.122, 14.906], [-4.008, 1.578, 14.902], [-8.623, -4.228, 14.908], [-5.527, -2.779, 14.903], [-4.761, -0.606, 15.605], [-6.303, -4.954, 15.606], [-3.222, -3.506, 15.616], [-6.308, 2.299, 15.6], [-1.694, 0.852, 15.599], [-7.839, -2.051, 15.611], [-3.996, -2.057, 16.671], [-5.543, -6.402, 16.656], [-2.45, -4.952, 16.66], [-5.53, 0.844, 16.662], [-0.921, -0.603, 16.663], [-7.082, -3.499, 16.654], [-3.227, 0.12, 17.364], [-4.766, -4.227, 17.366], [-1.688, -2.783, 17.369], [-4.764, 3.027, 17.352], [-3.238, -7.128, 17.357], [-6.292, -1.326, 17.366]]}}], "notes_on_the_results": {"notes": ["the search could add or remove atoms at the chemical potentials given, as if from a reservoir, and the interface energy includes what that gained; had the two crystals been their only source, with pure elements left over, the same cells would give 3.82 J/m², or less if those elements reacted in turn"]}, "run_times": ["structure search with the learned potential PET-MAD (204 atoms): 1,444 s on 16 vCPUs (AMD EPYC).", "r²SCAN relaxation in our DFT code (204 atoms): 177 s on 16 vCPUs (Intel Xeon).", "r²SCAN single point in our DFT code (204 atoms): 1,235 s on 16 vCPUs (Intel Xeon)."]}